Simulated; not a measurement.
{"property": "adsorption energy", "adsorbate": "NEt3", "adsorbate_name": "triethylamine", "adsorbate_formula": "C6H15N", "surface": "bare θ-TaN(0001), ending in Ta", "definition": "The energy of the slab with one adsorbate, less those of the relaxed clean slab and the free adsorbate, so that a negative one means binding. It has no zero-point, thermal or spin–orbit term.", "method": "Plane-wave PAW DFT, with a dipole correction and Gaussian smearing of 0.2 eV, extrapolated to none. r²SCAN+rVV10 relaxed the slabs at a cutoff of 570 eV with a shifted 2×2 mesh, and their energies are single points with a shifted 3×3 mesh. rev-vdW-DF2 and vdW-DF2 each relaxed the lowest structure and its references again, with no search of its own (so a looser form may be lower in it) and with the slab scaled to its own lattice, at 510 eV (570 for vdW-DF2). The free adsorbate is in a box, at Γ with 0.01 eV of smearing, relaxed from a conformer that the learned potential OrbMol chose. The DFT code's cutoffs are the middle of a smooth edge, and its single points have its search for lower electronic states. The slab's runs have no spin.", "slab": "The slab was cut from the bulk crystal, with 7 atomic layers, and Ta outermost on both sides. The lowest 3 are held at the bulk's places. Its cell has 48 Ta and 36 N, and one adsorbate on one side, which is 1.12 per nm².", "search": "The learned potential PET-MAD with D3 and another learned potential proposed poses from 240 starts and 48 further moves. DFT took a few steps in 10 trials, and went on to relax 4. The search was for the whole molecule, and didn't look for its reactions, whose products may lie much lower. Starts were put in contact, so a barrier may lie between the gas and a structure here.", "known_errors": "Against 5 measured energies of small molecules on RuO₂, IrO₂ and TiN, r²SCAN+rVV10 failed our check. It missed them by 0.47 eV on average (41% of their mean), mostly binding too strongly. The other methods' errors in the energies were 31% in rev-vdW-DF2, 17% in vdW-DF2 and 36% in RPBE. Against the RPA on its own structures, on Cu, Ru, Mo and TiN, r²SCAN+rVV10 bound molecules more strongly by 0.42 eV on average (44%, in 38 cases), and atoms and radicals by 0.45 eV (12%, in 17). rev-vdW-DF2 did so by 21% and 13%. In 70 random cases, two searches that were at least as thorough as this one differed by over 0.05 eV in five (by up to 1.2 eV, or about 50%), and in a sixth only one of them found a minimum with the molecule whole. So a lower structure is missed in a few per cent or more. In 25 cases, 1.3 to 2 times the area moved the energy by 0.02 eV on average (1%), and 0.19 at most. On ten metallic faces two more held layers moved CO's and O's energies by 0.06 eV on average (2%), and by 0.13 at most.", "notes": ["θ-TaN has the structure of WC, and isn't the usual hexagonal phase, ε. Barrier films are mostly cubic or amorphous.", "The energies here count from a higher, metastable form."], "adsorption_energy_eV": {"r²SCAN+rVV10": -1.32, "rev-vdW-DF2": -1.01, "vdW-DF2": -0.54}, "agreement": "The 3 functionals agree on the sign. They span 0.78 eV, or 59% of r²SCAN+rVV10's value.", "log10_of_the_desorption_rate_per_s": {"about": "Only an estimate, which takes the binding energy for the barrier. Its prefactor of 1e16 per second is assumed, and could be off by two or three powers of ten. Each 0.1 eV of error in the energy is about another, and r²SCAN+rVV10 mostly binds too strongly, so the true rate is probably higher, and may lie outside the range. A reaction may come first.", "150 °C": {"r²SCAN+rVV10": 0, "range_over_the_functionals": [0, 10]}, "300 °C": {"r²SCAN+rVV10": 4, "range_over_the_functionals": [4, 11]}}, "in_r²SCAN+rVV10": {"geometry": {"about": "A bond here is a distance within 0.4 Å of the sum of two covalent radii, or 0.3 Å with H.", "binding": "Its N is bonded to 1 Ta of the surface; 1 of its H is bonded to 2 Ta of the surface.", "bonds_to_the_surface": {"adsorbate N (which had bonds to 3 C) to surface Ta (which had 3 N among its neighbours)": {"ang": [2.43], "bond_index_ICOBI": [0.35]}, "adsorbate H (which had bonds to 1 C) to surface Ta (which had 3 N among its neighbours)": {"ang": [2.17, 2.23], "bond_index_ICOBI": [0.08, 0.07]}}, "height_of_its_lowest_N_over_the_outermost_Ta_ang": 2.52, "its_most_changed_bonds_free_and_adsorbed_ang": {"C–H": [[1.106, 1.174], [1.106, 1.094], [1.091, 1.101], [1.107, 1.098]], "C–N": [[1.462, 1.498], [1.461, 1.491], [1.461, 1.485]]}, "angles_free_and_adsorbed_deg": {"at its bonded N": [[111.1, 111.1, 111.1], [109.3, 110.7, 112.0]]}, "largest_move_in_the_slab_but_for_H_ang": {"Ta": 0.11}, "shortest_distance_to_its_periodic_images_ang": 4.5}, "parts_of_the_energy_eV": {"straining_the_slab": 0.15, "straining_the_adsorbate": 0.44, "between_its_periodic_images_without_the_slab": -0.01, "joining_the_two_in_those_shapes": -1.9}, "rVV10's_term_within_the_whole_eV": -0.7, "bader_charges_e": {"net_on_the_adsorbate's_atoms": -0.17, "at_its_closest_bonds_before_and_after": {"adsorbate N (which had bonds to 3 C)": [-1.02, -1.06], "adsorbate H (which had bonds to 1 C)": [-0.04, -0.16], "surface Ta (which had 3 N among its neighbours)": [0.79, 0.95]}}, "dipole_of_the_free_adsorbate_debye": 0.47, "work_function_clean_and_covered_eV": [5.23, 3.35], "d_band_centre_of_the_clean_site_from_the_fermi_level_eV": {"Ta": 1.42}, "other_relaxed_structures": [{"binding": "Its N is bonded to 1 Ta of the surface; 1 of its H is bonded to 1 Ta of the surface.", "closest_bonds": ["adsorbate N (which had bonds to 3 C) to surface Ta (which had 3 N among its neighbours), 2.47 Å", "adsorbate H (which had bonds to 1 C) to surface Ta (which had 3 N among its neighbours), 2.17 Å"], "energy_from_the_same_zero_eV": -1.3}, {"binding": "1 of its H is bonded to 1 Ta of the surface; its N is bonded to 1 Ta of the surface; 1 of its C is bonded to 1 Ta of the surface.", "closest_bonds": ["adsorbate H (which had bonds to 1 C) to surface Ta (which had 3 N among its neighbours), 2.12 Å", "adsorbate N (which had bonds to 3 C) to surface Ta (which had 3 N among its neighbours), 2.54 Å"], "energy_from_the_same_zero_eV": -1.29}, {"binding": "3 of its H are each bonded to 1 Ta of the surface.", "closest_bonds": ["adsorbate H (which had bonds to 1 C) to surface Ta (which had 3 N among its neighbours), 2.16 Å", "adsorbate H (which had bonds to 1 C) to surface Ta (which had 3 N among its neighbours), 2.16 Å"], "energy_from_the_same_zero_eV": -1.23}], "structure": {"about": "In Å, from the slab's nearest atom, with z along the outward normal.", "cell_ang": [[10.15, 0.0, 0.0], [-5.075, 8.79, 0.0], [0.0, 0.0, 30.0]], "adsorbate": ["C -0.17 -5.14 3.35", "C -0.80 -3.77 3.24", "N 0.06 -2.76 2.52", "C 1.43 -2.73 3.10", "C 1.51 -2.40 4.58", "C -0.53 -1.40 2.56", "C -1.64 -1.08 3.55", "H 0.32 -5.45 2.41", "H -0.94 -5.87 3.59", "H 0.61 -5.18 4.12", "H -1.74 -3.82 2.68", "H -1.03 -3.39 4.24", "H 1.99 -1.98 2.53", "H 1.90 -3.69 2.88", "H 1.09 -1.41 4.80", "H 2.56 -2.38 4.87", "H 1.01 -3.13 5.21", "H -1.01 -1.19 1.51", "H 0.29 -0.68 2.65", "H -1.92 -0.04 3.39", "H -1.29 -1.19 4.58", "H -2.52 -1.69 3.40"], "nearest_atoms_of_the_slab": ["Ta 0.00 0.00 0.00", "Ta -2.59 -1.48 -0.03", "Ta 0.01 -2.96 0.10", "Ta -0.01 -5.88 -0.01", "Ta 2.57 -1.47 -0.02", "Ta -2.58 -4.43 -0.02", "Ta 2.55 -4.42 -0.02", "N -1.71 -0.01 -1.48", "Ta -2.57 1.47 -0.02", "N 0.84 -1.50 -1.46", "N -1.70 -2.95 -1.46"]}}, "as_the_other_functionals_relaxed_it": {"rev-vdW-DF2": {"lattice_longer_by_percent": 0.3, "binding": "Its N is bonded to 1 Ta of the surface; 1 of its H is bonded to 1 Ta of the surface; 1 of its C is bonded to 1 Ta of the surface.", "bond_from_its_N_to_Ta_ang": 2.48}, "vdW-DF2": {"lattice_longer_by_percent": 2.7, "binding": "Its N is near enough to the surface's Ta for a long or partial bond.", "distance_from_its_N_to_Ta_ang": 2.88}}, "orbital_levels_from_the_vacuum_eV": {"about": "An empty level within 1.2 eV of the vacuum is left out.", "r²SCAN+rVV10": {"free_adsorbate": {"highest_filled": -5.05}}}, "runs_below": "They are those on the slab with its adsorbate, and any that ran out of memory. The references' had like inputs, and are left out with their warnings. The first steps were stopped after six on purpose, which the DFT code can call a failure.", "run_times": ["relaxations with a learned potential, and not DFT (106 atoms): 38 s on one shared H100.", "search for poses with the learned potential PET-MAD-S 1.6.0 and D3 (106 atoms): 1,120 s on 16 vCPUs (Intel Xeon).", "r²SCAN+rVV10 first steps from several poses in the DFT code, 3 runs (106 atoms): 579 to 1,256 s each on 8 vCPUs (AMD EPYC).", "r²SCAN+rVV10 relaxation, 4 runs (106 atoms): 397 to 1,236 s each on 8 vCPUs (AMD EPYC, Intel Xeon).", "run in the DFT code that needed more memory, 3 runs: 762 to 1,118 s each on 8 vCPUs (AMD EPYC, Intel Xeon).", "r²SCAN+rVV10 single point, 2 runs (106 atoms): 566 to 570 s each on 16 vCPUs (AMD EPYC).", "r²SCAN+rVV10 single point, 3 runs (106 atoms): 682 to 1,454 s each on 8 vCPUs (AMD EPYC, Intel Xeon).", "rev-vdW-DF2 relaxation (106 atoms): 589 s on 8 vCPUs (Intel Xeon).", "rev-vdW-DF2 single point (106 atoms): 369 s on 8 vCPUs (Intel Xeon).", "vdW-DF2 relaxation (106 atoms): 741 s on 8 vCPUs (AMD EPYC).", "vdW-DF2 single point (106 atoms): 584 s on 8 vCPUs (Intel Xeon)."]}